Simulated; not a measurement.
{"formula": "C28H22N4", "space_group": "P-1", "property": "electric field gradients and quadrupole couplings", "method": {"name": "r²SCAN+rVV10", "program": "dft", "known_error": "In our tests on 74 crystals, 83 quadrupole couplings of various elements lay typically 10% from the measured ones, and within 25% four times in five, though small ones can be far off."}, "notes": ["The gradients are for atoms at rest. Vzz is the tensor's principal value of largest size. A coupling is the size of eQVzz/h, for the isotope's tabulated quadrupole moment Q (Stone, IAEA, INDC(NDS)-0833, 2021). A site's number counts its element's sites in the structure's order.", "Our tests had no ²H, and no ¹⁴N in a molecule. Where water or a CH₃, NH₃ or NH₄ group turns, a measured coupling is an average, and can be far smaller.", "The remaining notes are on the crystal's structure and ground state.", "In a crystal of molecules, the gap in r²SCAN+rVV10 was typically 35 to 45% narrower than by G₀W₀ in our tests."], "caution": "Some of these results are doubtful; see the notes after them.", "structure": {"cell": {"a": 7.032, "b": 7.546, "c": 9.62, "alpha": 85.52, "beta": 75.86, "gamma": 75.34}, "sites": [["C", "2i", 0.0021, 0.4548, 0.2631], ["C", "2i", 0.037, 0.6248, 0.2698], ["C", "2i", 0.0796, 0.2082, 0.7871], ["C", "2i", 0.1105, 0.298, 0.3244], ["C", "2i", 0.1324, 0.2124, 0.9176], ["C", "2i", 0.1472, 0.0439, 0.7119], ["C", "2i", 0.242, 0.056, 0.9741], ["C", "2i", 0.259, 0.8894, 0.768], ["C", "2i", 0.2528, 0.3128, 0.3952], ["C", "2i", 0.2941, 0.4839, 0.4024], ["C", "2i", 0.3046, 0.8912, 0.9013], ["C", "2i", 0.3939, 0.7358, 0.416], ["C", "2i", 0.4127, 0.7187, 0.964], ["C", "2i", 0.43, 0.5502, 0.4584], ["H", "2i", 0.0815, 0.338, 0.978], ["H", "2i", 0.1185, 0.5541, 0.7856], ["H", "2i", 0.0806, 0.1657, 0.3168], ["H", "2i", 0.1103, 0.0374, 0.6098], ["H", "2i", 0.275, 0.06, 0.0781], ["H", "2i", 0.3089, 0.7631, 0.7084], ["H", "2i", 0.3351, 0.1933, 0.4434], ["H", "2i", 0.334, 0.6101, 0.9672], ["H", "2i", 0.4231, 0.7391, 0.0726], ["H", "2i", 0.4344, 0.331, 0.1016], ["H", "2i", 0.47, 0.8374, 0.4323], ["N", "2i", 0.1861, 0.6346, 0.3367], ["N", "2i", 0.2479, 0.7882, 0.3445]], "relaxed_in": "r²SCAN+rVV10", "starting_structure": "a measured one from the Crystallography Open Database"}, "values": {"sites": {"C1": {"Vzz_1e21_V_per_m2": 2.02, "asymmetry": 0.15}, "C2": {"Vzz_1e21_V_per_m2": -2.84, "asymmetry": 0.02}, "C3": {"Vzz_1e21_V_per_m2": 1.88, "asymmetry": 0.91}, "C4": {"Vzz_1e21_V_per_m2": 3.0, "asymmetry": 0.16}, "C5": {"Vzz_1e21_V_per_m2": 2.76, "asymmetry": 0.27}, "C6": {"Vzz_1e21_V_per_m2": 2.96, "asymmetry": 0.17}, "C7": {"Vzz_1e21_V_per_m2": 2.81, "asymmetry": 0.1}, "C8": {"Vzz_1e21_V_per_m2": 2.65, "asymmetry": 0.2}, "C9": {"Vzz_1e21_V_per_m2": 2.29, "asymmetry": 0.46}, "C10": {"Vzz_1e21_V_per_m2": -2.48, "asymmetry": 0.47}, "C11": {"Vzz_1e21_V_per_m2": 3.26, "asymmetry": 0.25}, "C12": {"Vzz_1e21_V_per_m2": 1.77, "asymmetry": 0.88}, "C13": {"Vzz_1e21_V_per_m2": 0.64, "asymmetry": 0.79}, "C14": {"Vzz_1e21_V_per_m2": 0.58, "asymmetry": 1.0}, "H1": {"Vzz_1e21_V_per_m2": 2.89, "asymmetry": 0.06, "isotope": "2H", "quadrupole_coupling_size_MHz": 0.2, "highest_NQR_line_MHz": 0.153}, "H2": {"Vzz_1e21_V_per_m2": 2.92, "asymmetry": 0.07, "isotope": "2H", "quadrupole_coupling_size_MHz": 0.202, "highest_NQR_line_MHz": 0.155}, "H3": {"Vzz_1e21_V_per_m2": 2.83, "asymmetry": 0.05, "isotope": "2H", "quadrupole_coupling_size_MHz": 0.195, "highest_NQR_line_MHz": 0.149}, "H4": {"Vzz_1e21_V_per_m2": 2.86, "asymmetry": 0.06, "isotope": "2H", "quadrupole_coupling_size_MHz": 0.198, "highest_NQR_line_MHz": 0.151}, "H5": {"Vzz_1e21_V_per_m2": 2.85, "asymmetry": 0.07, "isotope": "2H", "quadrupole_coupling_size_MHz": 0.197, "highest_NQR_line_MHz": 0.151}, "H6": {"Vzz_1e21_V_per_m2": 2.85, "asymmetry": 0.05, "isotope": "2H", "quadrupole_coupling_size_MHz": 0.197, "highest_NQR_line_MHz": 0.15}, "H7": {"Vzz_1e21_V_per_m2": 3.0, "asymmetry": 0.08, "isotope": "2H", "quadrupole_coupling_size_MHz": 0.207, "highest_NQR_line_MHz": 0.16}, "H8": {"Vzz_1e21_V_per_m2": 2.8, "asymmetry": 0.04, "isotope": "2H", "quadrupole_coupling_size_MHz": 0.194, "highest_NQR_line_MHz": 0.147}, "H9": {"Vzz_1e21_V_per_m2": 2.76, "asymmetry": 0.04, "isotope": "2H", "quadrupole_coupling_size_MHz": 0.191, "highest_NQR_line_MHz": 0.145}, "H10": {"Vzz_1e21_V_per_m2": 2.77, "asymmetry": 0.03, "isotope": "2H", "quadrupole_coupling_size_MHz": 0.192, "highest_NQR_line_MHz": 0.145}, "H11": {"Vzz_1e21_V_per_m2": 2.99, "asymmetry": 0.09, "isotope": "2H", "quadrupole_coupling_size_MHz": 0.207, "highest_NQR_line_MHz": 0.16}, "N1": {"Vzz_1e21_V_per_m2": -4.96, "asymmetry": 0.59, "Vzz_axis": "at 90° to its shortest bond (to N)", "isotope": "14N", "quadrupole_coupling_size_MHz": 2.45, "highest_NQR_line_MHz": 2.21}, "N2": {"Vzz_1e21_V_per_m2": 8.77, "asymmetry": 0.92, "Vzz_axis": "at 56° to its shortest bond (to C)", "isotope": "14N", "quadrupole_coupling_size_MHz": 4.33, "highest_NQR_line_MHz": 4.24}}}, "ground_state": {"method": "r²SCAN+rVV10", "program": "dft", "energy_above_hull_meV_per_atom": 195, "magnetic_order": "none"}, "notes_on_the_results": {"notes": ["By Löwdin's projections, N1's p orbital along the axis of Vzz holds 1.43 electrons, and the two across it 1.15 each on average; N2's p orbital along the axis of Vzz holds 0.97 electrons, and the two across it 1.41 each on average. These counts move charge from anions to cations, so they compare only between sites with like neighbours, and to about 0.03 electron. In our tests such counts followed large changes of a gradient, but not always those of about 10%.", "Where the asymmetry is near 1, Vzz's sign and axis say little.", "The remaining notes are on the crystal's structure and ground state.", "Its volume ends 6% smaller than in the measured structure from which it began. The calculation leaves out thermal and zero-point expansion."]}, "run_times": {"this_property": ["r²SCAN+rVV10 single point with electric field gradients (54 atoms, 90 k-points): 20 s on 16 vCPUs (AMD EPYC).", "r²SCAN+rVV10 single point (54 atoms, 90 k-points): 27 s on 16 vCPUs (AMD EPYC).", "Together these used 13 vCPU-minutes."]}}